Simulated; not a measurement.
{"material": "NbAu₂ on β-Ga₂O₃(001)", "family": "contacts to zinc oxide and gallium oxide", "design": {"semiconductor": "beta-Ga2O3", "face": "(001)", "contact": "NbAu2"}, "name": "NbAu₂ on β-Ga₂O₃(001)", "semiconductor": "beta-Ga2O3", "semiconductor_face": "(001)", "contact": "NbAu2", "contact_structure": "relaxed from COD 1510446", "contact_space_group": "P6/mmm", "spin": "none, so any magnetic order is left out", "terminating_element": null, "segregated_element": null, "method": "Periodic cells of alternating semiconductor and contact, each with two interfaces and its own orientation of the contact, which takes the strain. The learned potential PET-MAD chose each cell's endings and arrangement. The DFT code then relaxed all but the semiconductor's middle in r²SCAN (PAW, 480 eV). A barrier joins r²SCAN's Fermi level to the bulk's HSE06 band edges through the electrostatic potential in that middle. It and the interface energy are means of the cell's two interfaces. The interface energy is against the bulk semiconductor and the strained contact, whose strain energy is the learned potential's, at the chemical potentials given, and against the pure element for any added atoms. A relaxation has settled once its forces are under 0.12 eV/Å and the next step promises under 0.03 eV, or once they are under 0.35 eV/Å and two steps have gained under 0.03 eV.", "check_against_measurements": {"summary": "This method failed its comparison with measurements on such contacts. Against published electron barriers of 28 contacts on ZnO and β-Ga₂O₃, it was 0.57 eV off (root mean square), and 0.28 eV too low on average. The difference between two contacts was 0.75 eV off, which is worse than the 0.25 eV of predicting none, as it makes barriers vary with the metal far more than measured ones do. Compounds and interface energies are unchecked. That comparison came before the search was made to favour stoichiometric faces, and a rerun of most of its cases was still worse than predicting none. The calculated gaps of ZnO and β-Ga₂O₃ are only 2.50 and 4.19 eV, against a measured 3.35 (as quoted in Allen's thesis, University of Canterbury, 2008) and 4.88 (as quoted by Mock et al., Physical Review B 96, 245205, 2017), so hole barriers are probably too low. So these values are this method's, and aren't known to be a real contact's.", "properties": {}}, "notes": ["a negative interface energy may mean that the two crystals gain by reacting, or may come from a free chemical potential's being put in the middle of its range. The barrier is that of the arrangements found, and another search could give a different one", "every interface is clean and at 0 K; the search lets the outer 3 to 4 Å of each crystal mix, which for a reactive metal can take up most or all of the contact, as that may be only 11 Å thick", "the search is short and can miss the lowest arrangement, and the barriers have no image lowering or band bending", "the k-mesh is shifted to leave out the zone's centre, so states at a band's very edge aren't sampled; a negative barrier means that the Fermi level lies in the band, and its size is rough"], "caution": "Some of these results are doubtful; see the notes after them.", "electron_barrier_eV": 0.04, "hole_barrier_eV": 4.14, "hse06_band_gap_eV": 4.19, "interface_energy_J_per_m2": -0.66, "values_are": "means over the cells", "cells_without_a_result": 0, "barrier_standard_error_eV": 0.27, "barrier_standard_error_is": "from the 0.27 eV by which such a contact's cells usually scatter", "chemical_potentials_against_the_elements_eV": {"Ga": -2.61, "O": -1.74, "Nb": -0.25, "Au": -0.13}, "cells": [{"contact_face": "(0001)", "contact_strains_percent": [5.0, -5.8], "area_angstrom2": 74.5, "formula": "Au32Ga64Nb22O106", "electron_barrier_eV": 0.04, "hole_barrier_eV": 4.14, "interface_energy_J_per_m2": -0.66, "k_mesh": [4, 4, 1], "largest_force_eV_per_angstrom": 0.105, "relaxation_settled": true, "thickest_mixed_layer_angstrom": 0.4, "contact_atoms": 54, "contact_atoms_over_3.6_angstrom_from_the_semiconductors": 27, "structure_from_the_learned_potential": {"lattice_angstrom": [[4.557, 6.128, 0.0], [-7.596, 6.128, 0.0], [-2.751, -2.062, 37.356]], "species": ["Nb", "Nb", "Nb", "Nb", "Au", "Au", "Au", "Au", "Au", "Au", "Au", "Au", "Nb", "Nb", "Nb", "Nb", "O", "Nb", "O", "O", "O", "O", "O", "O", "O", "O", "O", "Ga", "Ga", "Ga", "Ga", "O", "Ga", "O", "O", "Ga", "Ga", "Ga", "O", "O", "O", "O", "O", "O", "O", "O", "Ga", "Ga", "Ga", "Ga", "O", "O", "O", "O", "Ga", "Ga", "Ga", "Ga", "O", "O", "O", "O", "O", "O", "O", "O", "Ga", "Ga", "Ga", "Ga", "O", "O", "O", "O", "Ga", "Ga", "Ga", "Ga", "O", "O", "O", "O", "O", "O", "O", "O", "Ga", "Ga", "Ga", "Ga", "O", "O", "O", "O", "Ga", "Ga", "Ga", "Ga", "O", "O", "O", "O", "O", "O", "O", "O", "Ga", "Ga", "Ga", "Ga", "O", "O", "O", "O", "Ga", "Ga", "Ga", "Ga", "O", "O", "O", "O", "O", "O", "O", "O", "Ga", "Ga", "Ga", "Ga", "O", "O", "O", "O", "Ga", "Ga", "Ga", "Ga", "O", "O", "O", "O", "O", "O", "O", "O", "Ga", "Ga", "Ga", "Ga", "O", "O", "O", "O", "Ga", "Ga", "Ga", "Ga", "O", "O", "O", "O", "O", "O", "O", "O", "Ga", "Ga", "Ga", "Ga", "O", "O", "O", "O", "Ga", "Ga", "Ga", "Ga", "O", "O", "O", "O", "O", "O", "O", "O", "Nb", "Nb", "Nb", "O", "Nb", "Nb", "Au", "Au", "Au", "Au", "Au", "Au", "Au", "Au", "Nb", "Nb", "Nb", "Nb", "Au", "Au", "Au", "Au", "Au", "Au", "Au", "Au", "Nb", "Nb", "Nb", "Nb", "Au", "Au", "Au", "Au", "Au", "Au", "Au", "Au"], "cartesian_positions_angstrom": [[-1.477, 9.256, -15.954], [-1.994, 4.448, -15.974], [-5.547, 7.405, -15.882], [2.286, 5.688, -15.449], [0.705, 3.34, -14.711], [-4.063, 9.28, -14.585], [-4.446, 4.987, -14.585], [1.12, 8.415, -14.792], [-2.588, 11.65, -14.45], [-0.074, 5.812, -14.057], [-2.603, 6.975, -14.42], [-1.055, 1.486, -13.54], [-1.503, 9.352, -13.112], [-6.02, 7.613, -12.799], [2.686, 4.925, -12.706], [-3.027, 5.25, -12.3], [-0.486, 8.014, -12.345], [1.262, 7.095, -12.07], [1.693, 3.321, -11.866], [-2.989, 10.022, -11.895], [-1.688, 4.101, -11.832], [-4.611, 4.3, -11.714], [-6.085, 6.642, -10.997], [2.831, 6.107, -10.84], [-3.03, 6.399, -10.791], [0.122, 6.186, -10.588], [1.515, 8.41, -10.136], [-1.533, 3.376, -10.136], [-3.017, 9.458, -10.154], [-0.012, 9.476, -10.111], [1.504, 3.231, -10.021], [-0.092, 2.321, -9.896], [-0.062, 0.406, -9.769], [-1.498, 8.479, -9.825], [-4.5, 8.493, -9.745], [-4.582, 6.618, -9.524], [-1.448, 6.589, -9.501], [1.498, 6.466, -9.312], [-3.002, 10.889, -8.968], [-4.552, 4.744, -8.897], [-1.546, 4.705, -8.869], [1.511, 4.587, -8.766], [-6.073, 6.764, -8.202], [3.022, 6.72, -8.169], [-3.01, 6.747, -8.151], [-0.003, 6.734, -8.052], [-6.081, 4.899, -7.442], [-3.041, 4.876, -7.424], [3.047, 4.832, -7.382], [-0.009, 4.817, -7.351], [-3.04, 2.925, -7.278], [-0.006, 2.907, -7.162], [-1.525, 9.105, -7.166], [-4.546, 9.065, -7.106], [-1.532, 1.937, -6.818], [-6.071, 8.055, -6.812], [-3.021, 8.075, -6.806], [-0.008, 8.13, -6.78], [-3.034, 11.355, -6.296], [-4.558, 5.2, -6.293], [1.524, 5.214, -6.268], [-1.532, 5.18, -6.277], [0.001, 7.622, -5.049], [-1.53, 1.487, -5.064], [-3.03, 7.6, -5.053], [-6.078, 7.597, -5.055], [-3.038, 10.878, -4.484], [-4.557, 4.751, -4.484], [1.519, 4.751, -4.484], [-1.519, 4.751, -4.484], [0.0, 3.757, -4.196], [-4.557, 9.885, -4.196], [-3.038, 3.757, -4.196], [-1.519, 9.885, -4.196], [0.0, 1.848, -3.866], [-4.557, 7.976, -3.866], [1.519, 7.976, -3.866], [-1.519, 7.976, -3.866], [-3.038, 12.213, -3.178], [-4.557, 6.085, -3.178], [1.519, 6.085, -3.178], [-1.519, 6.085, -3.178], [0.0, 8.141, -2.462], [-1.519, 2.013, -2.462], [-3.038, 8.141, -2.462], [-6.076, 8.141, -2.462], [0.0, 6.251, -1.775], [3.038, 6.251, -1.775], [-3.038, 6.251, -1.775], [-6.076, 6.251, -1.775], [0.0, 4.341, -1.445], [3.038, 4.341, -1.445], [-3.038, 4.341, -1.445], [-1.519, 10.469, -1.445], [0.0, 9.476, -1.156], [-1.519, 3.348, -1.156], [-3.038, 9.476, -1.156], [1.519, 3.348, -1.156], [0.0, 0.476, -0.616], [-4.557, 6.604, -0.616], [1.519, 6.604, -0.616], [-1.519, 6.604, -0.616], [0.0, 9.008, 0.616], [-1.519, 2.88, 0.616], [-3.038, 9.008, 0.616], [1.519, 2.88, 0.616], [0.0, 0.008, 1.156], [-4.557, 6.136, 1.156], [1.519, 6.136, 1.156], [-1.519, 6.136, 1.156], [0.0, 5.143, 1.445], [3.038, 5.143, 1.445], [-3.038, 5.143, 1.445], [-6.076, 5.143, 1.445], [0.0, 3.233, 1.775], [-4.557, 9.361, 1.775], [-3.038, 3.233, 1.775], [-1.519, 9.361, 1.775], [0.0, 1.343, 2.462], [-4.557, 7.471, 2.462], [1.519, 7.471, 2.462], [-1.519, 7.471, 2.462], [0.0, 9.527, 3.178], [-1.519, 3.399, 3.178], [-3.038, 9.527, 3.178], [1.519, 3.399, 3.178], [0.0, 7.636, 3.866], [-1.519, 1.509, 3.866], [-3.038, 7.636, 3.866], [-6.076, 7.636, 3.866], [0.0, 5.727, 4.196], [3.038, 5.727, 4.196], [-3.038, 5.727, 4.196], [-6.076, 5.727, 4.196], [-4.557, 4.734, 4.484], [-1.519, 4.734, 4.484], [-3.038, 10.861, 4.484], [1.519, 4.734, 4.484], [0.001, 1.87, 5.071], [-4.563, 8.022, 5.053], [1.519, 7.994, 5.058], [-1.515, 8.017, 5.036], [-4.55, 4.27, 6.27], [-1.5, 4.259, 6.277], [-3.064, 10.419, 6.288], [1.52, 4.302, 6.316], [-1.51, 7.521, 6.769], [-4.562, 7.532, 6.793], [1.518, 7.526, 6.806], [0.002, 1.414, 6.828], [-6.076, 6.549, 7.187], [0.001, 6.547, 7.196], [-3.037, 6.54, 7.096], [3.037, 6.575, 7.238], [-1.521, 10.759, 7.369], [-3.022, 4.634, 7.378], [0.001, 4.625, 7.437], [3.025, 4.657, 7.45], [-1.504, 8.881, 8.068], [-3.022, 2.748, 8.132], [0.017, 2.728, 8.207], [-4.592, 8.844, 8.182], [-3.102, 10.909, 8.858], [-1.471, 4.796, 8.831], [-4.556, 4.81, 8.824], [1.562, 4.773, 8.997], [-3.057, 9.017, 9.407], [-1.513, 2.908, 9.505], [0.015, 9.059, 9.447], [1.533, 2.894, 9.619], [-6.12, 7.106, 9.958], [-2.973, 7.146, 9.705], [0.053, 7.215, 9.934], [3.04, 7.179, 10.089], [-4.52, 6.212, 10.014], [-1.456, 6.207, 10.043], [4.526, 6.102, 10.166], [1.517, 6.154, 10.268], [-1.576, 9.42, 10.558], [-3.026, 3.357, 10.674], [0.003, 3.252, 10.839], [-4.548, 8.991, 10.97], [-3.139, 11.428, 11.833], [-1.469, 5.501, 11.735], [-4.197, 6.054, 11.862], [1.428, 5.553, 12.002], [-1.953, 9.83, 12.401], [-3.004, 4.293, 12.381], [-0.202, 4.112, 12.533], [-0.178, 9.53, 12.807], [-4.399, 7.899, 12.635], [3.051, 5.992, 13.24], [0.646, 1.66, 13.86], [-3.44, 9.833, 14.584], [-2.005, 7.494, 14.086], [-1.944, 2.507, 14.179], [0.67, 6.735, 14.985], [1.511, 4.087, 14.639], [-5.911, 5.435, 14.661], [-3.059, 5.118, 14.992], [3.394, 6.001, 15.905], [-0.603, 4.462, 16.335], [-0.217, 9.25, 15.868], [-4.468, 7.547, 15.786], [-2.839, 9.445, 17.234], [-3.106, 4.917, 17.812], [0.907, 6.291, 17.968], [0.447, 1.736, 17.107], [-5.802, 5.456, 17.384], [-1.636, 7.029, 16.808], [-2.251, 2.351, 17.036], [2.061, 3.852, 17.346], [3.713, 5.625, 18.747], [-4.378, 7.457, 18.55], [-0.195, 8.938, 18.6], [-0.531, 4.022, 18.998], [-2.711, 9.194, 20.005], [-3.023, 4.47, 20.621], [0.841, 5.885, 20.861], [0.544, 1.485, 20.003], [-5.653, 5.213, 20.128], [-1.652, 6.67, 19.66], [-2.203, 1.899, 19.884], [2.174, 3.59, 20.102]]}, "structure_relaxed_in_r2scan": {"lattice_angstrom": [[4.557, 6.128, 0.0], [-7.596, 6.128, 0.0], [-2.593, -2.159, 37.299]], "species": ["Nb", "Nb", "Nb", "Nb", "Au", "Au", "Au", "Au", "Au", "Au", "Au", "Au", "Nb", "Nb", "Nb", "Nb", "O", "Nb", "O", "O", "O", "O", "O", "O", "O", "O", "O", "Ga", "Ga", "Ga", "Ga", "O", "Ga", "O", "O", "Ga", "Ga", "Ga", "O", "O", "O", "O", "O", "O", "O", "O", "Ga", "Ga", "Ga", "Ga", "O", "O", "O", "O", "Ga", "Ga", "Ga", "Ga", "O", "O", "O", "O", "O", "O", "O", "O", "Ga", "Ga", "Ga", "Ga", "O", "O", "O", "O", "Ga", "Ga", "Ga", "Ga", "O", "O", "O", "O", "O", "O", "O", "O", "Ga", "Ga", "Ga", "Ga", "O", "O", "O", "O", "Ga", "Ga", "Ga", "Ga", "O", "O", "O", "O", "O", "O", "O", "O", "Ga", "Ga", "Ga", "Ga", "O", "O", "O", "O", "Ga", "Ga", "Ga", "Ga", "O", "O", "O", "O", "O", "O", "O", "O", "Ga", "Ga", "Ga", "Ga", "O", "O", "O", "O", "Ga", "Ga", "Ga", "Ga", "O", "O", "O", "O", "O", "O", "O", "O", "Ga", "Ga", "Ga", "Ga", "O", "O", "O", "O", "Ga", "Ga", "Ga", "Ga", "O", "O", "O", "O", "O", "O", "O", "O", "Ga", "Ga", "Ga", "Ga", "O", "O", "O", "O", "Ga", "Ga", "Ga", "Ga", "O", "O", "O", "O", "O", "O", "O", "O", "Nb", "Nb", "Nb", "O", "Nb", "Nb", "Au", "Au", "Au", "Au", "Au", "Au", "Au", "Au", "Nb", "Nb", "Nb", "Nb", "Au", "Au", "Au", "Au", "Au", "Au", "Au", "Au", "Nb", "Nb", "Nb", "Nb", "Au", "Au", "Au", "Au", "Au", "Au", "Au", "Au"], "cartesian_positions_angstrom": [[-1.643, 9.298, -15.93], [-2.214, 4.626, -16.016], [-5.853, 7.574, -15.835], [2.072, 5.873, -15.145], [0.572, 3.611, -14.533], [-4.236, 9.457, -14.64], [-4.621, 5.041, -14.526], [0.984, 8.506, -14.769], [-2.733, 11.698, -14.386], [-0.557, 6.043, -14.203], [-3.035, 7.173, -14.157], [-1.071, 1.637, -13.536], [-1.562, 9.374, -13.05], [-5.862, 7.613, -13.013], [2.66, 4.877, -12.611], [-3.014, 5.232, -12.291], [-0.607, 7.988, -12.279], [1.192, 7.111, -12.193], [1.717, 3.296, -11.829], [-2.949, 10.103, -11.79], [-1.629, 4.121, -11.792], [-4.565, 4.256, -11.663], [-5.987, 6.627, -10.938], [2.865, 6.132, -10.838], [-2.994, 6.327, -10.707], [0.16, 6.203, -10.605], [1.538, 8.405, -10.091], [-1.502, 3.347, -10.143], [-2.987, 9.451, -10.081], [0.015, 9.453, -10.075], [1.526, 3.16, -10.006], [-0.077, 2.276, -9.83], [0.002, 0.36, -9.95], [-1.477, 8.472, -9.746], [-4.457, 8.487, -9.67], [-4.579, 6.596, -9.552], [-1.421, 6.562, -9.527], [1.543, 6.471, -9.357], [-2.989, 10.922, -8.928], [-4.532, 4.718, -8.843], [-1.498, 4.674, -8.836], [1.525, 4.568, -8.77], [-5.988, 6.76, -8.124], [2.975, 6.706, -8.105], [-2.971, 6.733, -8.105], [0.015, 6.724, -8.049], [-6.064, 4.927, -7.435], [-3.026, 4.884, -7.424], [3.057, 4.86, -7.396], [0.004, 4.812, -7.382], [-3.032, 2.938, -7.194], [0.007, 2.907, -7.088], [-1.517, 9.124, -7.092], [-4.524, 9.095, -7.036], [-1.523, 1.928, -6.821], [-6.044, 8.066, -6.808], [-3.012, 8.074, -6.813], [-0.005, 8.115, -6.796], [-3.026, 11.369, -6.266], [-4.539, 5.206, -6.257], [1.521, 5.201, -6.248], [-1.513, 5.18, -6.257], [0.002, 7.636, -5.028], [-1.526, 1.5, -5.033], [-3.028, 7.616, -5.028], [-6.072, 7.617, -5.024], [-3.038, 10.878, -4.484], [-4.557, 4.751, -4.484], [1.519, 4.751, -4.484], [-1.519, 4.751, -4.484], [0.0, 3.757, -4.196], [-4.557, 9.885, -4.196], [-3.038, 3.757, -4.196], [-1.519, 9.885, -4.196], [0.0, 1.848, -3.866], [-4.557, 7.976, -3.866], [1.519, 7.976, -3.866], [-1.519, 7.976, -3.866], [-3.038, 12.213, -3.178], [-4.557, 6.085, -3.178], [1.519, 6.085, -3.178], [-1.519, 6.085, -3.178], [0.0, 8.141, -2.462], [-1.519, 2.013, -2.462], [-3.038, 8.141, -2.462], [-6.076, 8.141, -2.462], [0.0, 6.251, -1.775], [3.038, 6.251, -1.775], [-3.038, 6.251, -1.775], [-6.076, 6.251, -1.775], [0.0, 4.341, -1.445], [3.038, 4.341, -1.445], [-3.038, 4.341, -1.445], [-1.519, 10.469, -1.445], [0.0, 9.476, -1.156], [-1.519, 3.348, -1.156], [-3.038, 9.476, -1.156], [1.519, 3.348, -1.156], [0.0, 0.476, -0.616], [-4.557, 6.604, -0.616], [1.519, 6.604, -0.616], [-1.519, 6.604, -0.616], [0.0, 9.008, 0.616], [-1.519, 2.88, 0.616], [-3.038, 9.008, 0.616], [1.519, 2.88, 0.616], [0.0, 0.008, 1.156], [-4.557, 6.136, 1.156], [1.519, 6.136, 1.156], [-1.519, 6.136, 1.156], [0.0, 5.143, 1.445], [3.038, 5.143, 1.445], [-3.038, 5.143, 1.445], [-6.076, 5.143, 1.445], [0.0, 3.233, 1.775], [-4.557, 9.361, 1.775], [-3.038, 3.233, 1.775], [-1.519, 9.361, 1.775], [0.0, 1.343, 2.462], [-4.557, 7.471, 2.462], [1.519, 7.471, 2.462], [-1.519, 7.471, 2.462], [0.0, 9.527, 3.178], [-1.519, 3.399, 3.178], [-3.038, 9.527, 3.178], [1.519, 3.399, 3.178], [0.0, 7.636, 3.866], [-1.519, 1.509, 3.866], [-3.038, 7.636, 3.866], [-6.076, 7.636, 3.866], [0.0, 5.727, 4.196], [3.038, 5.727, 4.196], [-3.038, 5.727, 4.196], [-6.076, 5.727, 4.196], [-4.557, 4.734, 4.484], [-1.519, 4.734, 4.484], [-3.038, 10.861, 4.484], [1.519, 4.734, 4.484], [0.002, 1.851, 5.039], [-4.561, 8.001, 5.016], [1.521, 7.98, 5.028], [-1.512, 7.995, 5.012], [-4.539, 4.267, 6.249], [-1.492, 4.251, 6.251], [-3.044, 10.401, 6.253], [1.526, 4.285, 6.275], [-1.502, 7.527, 6.784], [-4.549, 7.522, 6.784], [1.524, 7.524, 6.805], [0.01, 1.4, 6.826], [-6.066, 6.526, 7.094], [0.012, 6.527, 7.115], [-3.024, 6.52, 7.006], [3.042, 6.545, 7.143], [-1.513, 10.74, 7.396], [-3.011, 4.627, 7.394], [0.022, 4.603, 7.442], [3.039, 4.621, 7.437], [-1.468, 8.881, 8.048], [-3.005, 2.742, 8.103], [0.022, 2.717, 8.158], [-4.567, 8.847, 8.096], [-3.073, 10.903, 8.801], [-1.451, 4.789, 8.798], [-4.523, 4.826, 8.806], [1.56, 4.77, 8.918], [-3.096, 9.01, 9.492], [-1.47, 2.887, 9.492], [0.022, 9.066, 9.468], [1.614, 2.885, 9.672], [-6.111, 7.077, 9.88], [-2.924, 7.114, 9.614], [0.083, 7.199, 9.882], [3.074, 7.148, 10.006], [-4.488, 6.256, 10.02], [-1.428, 6.2, 10.033], [4.556, 6.068, 10.146], [1.548, 6.146, 10.215], [-1.558, 9.42, 10.54], [-2.979, 3.325, 10.634], [0.044, 3.227, 10.78], [-4.478, 8.98, 10.816], [-3.133, 11.387, 11.794], [-1.415, 5.464, 11.702], [-4.173, 5.958, 11.812], [1.476, 5.504, 11.926], [-1.919, 9.82, 12.431], [-2.97, 4.288, 12.343], [-0.118, 4.086, 12.49], [-0.138, 9.521, 12.704], [-4.5, 7.546, 13.086], [3.073, 5.891, 13.259], [0.43, 1.687, 13.94], [-3.414, 9.81, 14.58], [-1.888, 7.569, 14.108], [-2.081, 2.647, 14.309], [0.682, 6.716, 14.941], [1.521, 4.045, 14.655], [-5.955, 5.483, 14.556], [-3.134, 5.268, 14.873], [3.326, 5.966, 16.013], [-0.662, 4.466, 16.297], [-0.262, 9.306, 15.836], [-4.606, 7.589, 15.806], [-2.951, 9.425, 17.266], [-3.228, 4.97, 17.632], [0.85, 6.322, 17.969], [0.352, 1.753, 17.108], [-5.954, 5.471, 17.356], [-1.64, 7.054, 16.806], [-2.314, 2.383, 17.116], [1.961, 3.856, 17.382], [3.588, 5.642, 18.78], [-4.445, 7.396, 18.632], [-0.28, 8.99, 18.538], [-0.598, 4.058, 18.974], [-2.812, 9.191, 20.022], [-3.137, 4.526, 20.4], [0.796, 5.943, 20.849], [0.473, 1.51, 19.95], [-5.802, 5.216, 20.192], [-1.679, 6.7, 19.608], [-2.242, 1.953, 19.95], [2.086, 3.602, 20.128]]}}], "notes_on_the_results": {"known_limit": "This design's search didn't favour stoichiometric faces.", "notes": ["in cell 1 one or more of the contact's atoms have at least four O neighbours, as in their oxide, which the mixed layer's thickness can miss; the barrier is that of this reacted interface", "in cell 1 the two interfaces together hold much more O than the semiconductor's formula gives, as the search could add and remove atoms; a real contact with less O to draw on could have another barrier", "the chemical potentials given are in the middle of the range that the two crystals allow; the search could add or remove atoms at those, as if from a reservoir, and the interface energy includes what that gained; had the two crystals been their only source, with pure elements left over, the same cells would give about 1.4 J/m², or less if those elements reacted in turn", "at electron barriers under 0.31 eV the Fermi level is inside r²SCAN's own conduction band, whose electrons may hold the barrier up", "the valence edge is the highest level on the k-mesh, without spin–orbit coupling, so the gap and the hole barrier may be a little over this method's converged values"]}, "run_times": ["structure search with the learned potential PET-MAD (224 atoms): 707 s on 16 vCPUs (Intel Xeon).", "r²SCAN relaxation (224 atoms): 614 s on 16 vCPUs (Intel Xeon).", "r²SCAN single point (224 atoms): 370 s on 60 vCPUs (AMD EPYC)."]}